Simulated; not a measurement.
{"formula": "VW4Si10", "space_group": "I4/mmm", "property": "electron–phonon coupling and superconductivity", "method": {"name": "Harmonic phonons and their coupling to the electrons by linear response in r²SCAN, without spin–orbit coupling, and then the isotropic Eliashberg equations, with an assumed μ* of 0.13, the conventional value (arXiv:cond-mat/9604124), which we take at the phonons' root mean square energy", "program": "dft", "known_error": "In our tests on 39 superconductors it gave 0.3 to 5.5 times the measured transition temperature, and typically 1.3 times, on 20 its λ was typically 1.5 times the value inferred from experiment, and a few metals that hardly superconduct, or don't, got transitions of up to 12 K."}, "notes": ["The mesh of phonons stands for a supercell 16 Å wide. The electrons' smearing of 0.4 eV, with which the phonons were calculated, can hide a weak charge-density wave. For the sums over the Fermi surface, the phonons and their coupling were interpolated onto a much denser mesh.", "Spin–orbit coupling is left out, which may matter with W.", "A transition temperature of zero means that none was found down to 0.1 K."], "caution": "Some of these results are doubtful; see the notes after them.", "values": {"electron_phonon_coupling_lambda": 0.17, "lambda_by_the_element_that_moves": {"V": 0.02, "W": 0.04, "Si": 0.12}, "three_lowest_branches_share_of_lambda_percent": 10, "most_strongly_coupled_share_of_the_zone_that_gives_half_of_lambda_percent": 24, "superconducting_temperature_K": 0.0, "superconducting_temperature_at_other_mu_star_K": {"0.10": 0, "0.16": 0}, "superconducting_temperature_anisotropic_K": 0.0, "sommerfeld_coefficient_with_phonon_enhancement_mJ_per_K2_per_mol_of_formula_units": 6.8, "states_of_both_spins_at_fermi_level_per_eV_per_atom": 0.16, "plasma_energy_eV": 2.7, "root_mean_square_fermi_speed_1e6_m_per_s": 0.48, "coupling_weighted_logarithmic_mean_phonon_energy_meV": 30, "coupling_weighted_root_mean_square_phonon_energy_meV": 35, "lambda_times_mean_square_phonon_energy_meV2": 210, "phonon_energy_below_which_half_of_lambda_lies_meV": 35, "highest_phonon_energy_meV": 57}, "structure": {"cell": {"a": 3.193, "c": 38.979}, "sites": [["V", "2a", 0, 0, 0], ["W", "4e", 0, 0, 0.1998], ["W", "4e", 0, 0, 0.4004], ["Si", "4e", 0, 0, 0.0651], ["Si", "4e", 0, 0, 0.1323], ["Si", "4e", 0, 0, 0.267], ["Si", "4e", 0, 0, 0.3336], ["Si", "4e", 0, 0, 0.4684]], "relaxed_in": "r²SCAN", "starting_structure": "a guess, made by putting other elements into another crystal's structure, and relaxing or resizing it with learned potentials"}, "ground_state": {"method": "r²SCAN", "program": "dft", "energy_above_hull_meV_per_atom": 10, "magnetic_order": "none"}, "notes_on_the_results": {"notes": ["The density of states is averaged over much less than 0.1 eV, and a mean over that range differs from it.", "With an eighth of the points on the mesh for the Fermi surface, λ comes out 2% lower. The full mesh's density of states is within 3% of the converged one. The phonons' own mesh wasn't refined. The phonons were calculated directly at none of the wavevectors that would double the primitive cell, so an instability there could be missed."]}, "run_times": {"this_property": ["r²SCAN single point, 2 runs (15 atoms): 7 s (49 k-points) and 17 s (484 k-points) on 4 vCPUs (Intel Xeon).", "r²SCAN relaxation (15 atoms, 225 k-points, 4 steps): 6 s on 16 vCPUs (Intel Xeon).", "r²SCAN DFPT electron–phonon coupling with its ground state, Boltzmann resistivity and Eliashberg equations (15 atoms, 200 k-points, 25-point q-mesh, 5,400-point fine k- and q-mesh): 96 min on 60 vCPUs (Intel Xeon).", "Together these used 97 vCPU-hours."]}}